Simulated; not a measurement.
{"formula": "Sc2FeCuC", "space_group": "P4/mmm", "property": "electric field gradients and quadrupole couplings", "method": {"name": "r²SCAN", "program": "dft", "known_error": "In our tests on 74 crystals, none a known magnet or with a U, 83 quadrupole couplings lay typically 10% from the measured ones, but small ones can be far off, and in four salts with nearly degenerate d orbitals Fe's Mössbauer splittings were mostly 1.6 to 3 times too large."}, "notes": ["The gradients are for atoms at rest. Vzz is the tensor's principal value of largest size. A coupling is the size of eQVzz/h, for the isotope's tabulated quadrupole moment Q (Stone, IAEA, INDC(NDS)-0833, 2021).", "The gradients are those of the magnetic state, whose order, uneven filling of the orbitals or slight distortion can give a site a gradient or an asymmetry that the structure's symmetry forbids. Where it makes a site's atoms differ, the largest is given. An NQR line leaves out the hyperfine field of that order, which would split it.", "The remaining notes are on the crystal's structure and ground state.", "r²SCAN puts the magnetic metals Cr, Fe and Co too low in energy beside many of their compounds, so one that has been made can seem unstable, most of all where that element is among its competing phases.", "r²SCAN can give a metal moments that are too large, or that the real one lacks, and can choose the wrong order."], "caution": "Some of these results are doubtful; see the notes after them.", "values": {"sites": {"Sc": {"Vzz_1e21_V_per_m2": -8.3, "asymmetry": 0.24, "isotope": "45Sc", "quadrupole_coupling_size_MHz": 44.2, "highest_NQR_line_MHz": 9.41}, "Fe": {"Vzz_1e21_V_per_m2": -12.5, "asymmetry": 0.0}, "Cu": {"Vzz_1e21_V_per_m2": 0.39, "asymmetry": 0.0, "Vzz_axis": "along c", "isotope": "63Cu", "quadrupole_coupling_size_MHz": 2.08, "highest_NQR_line_MHz": 1.04}, "C": {"Vzz_1e21_V_per_m2": -1.81, "asymmetry": 0.0}}}, "structure": {"cell": {"a": 4.535, "c": 3.65}, "sites": [["Sc", "2e", 0, 0.5, 0.5], ["Fe", "1a", 0, 0, 0], ["Cu", "1c", 0.5, 0.5, 0], ["C", "1b", 0, 0, 0.5]], "relaxed_in": "r²SCAN", "starting_structure": "a calculated one from the Alexandria database"}, "ground_state": {"method": "r²SCAN", "program": "dft", "energy_above_hull_meV_per_atom": 78, "magnetic_order": "antiferromagnetic"}, "notes_on_the_results": {"notes": ["At Cu, a coarser mesh of k-points changes the gradient by 8%.", "By Löwdin's projections, Cu's d orbitals hold 9.72 electrons, and dxy + dx²−y² − (dxz + dyz)/2 − dz² is +0.01, with z along the axis of Vzz. These counts move charge from anions to cations, so they compare only between sites with like neighbours, and to about 0.03 electron. A positive imbalance makes Vzz more positive, but uneven p orbitals, which aren't counted, often outweigh it.", "At Sc, Fe and C, a coarser mesh of k-points may change the gradient by up to a quarter, or by 0.04 × 10²¹ V/m² where it is small."]}, "run_times": {"this_property": ["r²SCAN single point with electric field gradients, 2 runs (10 atoms, spin-polarised): 22 s (1,176 k-points) and 31 s (2,592 k-points) on 16 vCPUs (AMD EPYC).", "r²SCAN single point (10 atoms, 576 k-points, spin-polarised): 52 s on 4 vCPUs (AMD EPYC).", "Together these used 18 vCPU-minutes."]}}